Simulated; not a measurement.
{"formula": "Nb6MnGa", "space_group": "Pm-3", "property": "magnetic ordering temperature, exchange couplings and magnons", "method": {"name": "r²SCAN linear response, with a classical Monte Carlo", "program": "The DFT code and UppASD 6.0.2"}, "notes": ["The spins are turned slightly, with all the electrons free to relax, and the energy is mapped on E = −Σ J e·e over pairs of unit vectors, so a positive J favours parallel spins.", "The Curie–Weiss temperature is much rougher than an ordering temperature, and can have the wrong sign where couplings compete.", "A coupling's neighbours are the number of such pairs that an atom of its first site has, on average.", "The remaining notes are on the crystal's structure and ground state.", "r²SCAN can give a metal moments that are too large, or that the real one lacks, and can choose the wrong order."], "caution": "Some of these results are doubtful; see the notes after them.", "values": {"curie_temperature_K": 708, "mean_field_temperature_K": 818, "curie_weiss_temperature_K": 818, "model_keeps_the_order": true, "magnon_bandwidth_meV": 182, "mean_spins_by_hirshfeld_partitioning_μB": {"Mn": 2.99}, "chief_couplings": [{"pair": "Mn–Mn", "distance_Å": 5.16, "neighbours": 6, "J_meV": 16.0}, {"pair": "Mn–Mn", "distance_Å": 7.3, "neighbours": 12, "J_meV": 7.6}, {"pair": "Mn–Mn", "distance_Å": 8.94, "neighbours": 8, "J_meV": -0.7}, {"pair": "Mn–Mn", "distance_Å": 10.32, "neighbours": 6, "J_meV": 1.9}, {"pair": "Mn–Mn", "distance_Å": 11.54, "neighbours": 12, "J_meV": 0.8}, {"pair": "Mn–Mn", "distance_Å": 11.54, "neighbours": 12, "J_meV": 0.1}]}, "structure": {"cell": {"a": 5.159}, "sites": [["Nb", "6f", 0.2452, 0, 0.5], ["Mn", "1a", 0, 0, 0], ["Ga", "1b", 0.5, 0.5, 0.5]], "relaxed_in": "r²SCAN", "starting_structure": "a calculated one from the Alexandria database"}, "ground_state": {"method": "r²SCAN", "program": "dft", "energy_above_hull_meV_per_atom": 0, "magnetic_order": "ferrimagnetic"}, "notes_on_the_results": {"notes": ["In this calculation it is a metal. The moment on Nb (0.41 μB) counts as induced, and not as a spin. Induced moments are by Hirshfeld's partitioning. The spins of Mn are given the atoms' own moments, by Hirshfeld's partitioning, since the DFT code's figure for the moment that turns with each is much smaller, or of the other sign. The magnons depend on that choice, and are rough.", "All of one atom's couplings add up to: Mn +211 meV. The model fades them out between 12 and 24 Å, and each sum is of the faded ones, though the chief couplings are given whole.", "In the model this order is stable against every small turn, so no spiral, canting or other order lies lower.", "The magnons are from linear spin-wave theory without anisotropy, and the stiffness D of ħω = Dq² is 8000 meV Å². That is an exchange stiffness A of 11 pJ/m. The stiffness is for the crystal's own net moment, which is 0.15 times the sum of the model's spins. With the two so far apart, neither stiffness is given as a value. The higher magnons would be broadened by the electrons' spin flips.", "The response is on a k-mesh of 686 points, with a smearing of 0.1 eV.", "A metal's distant couplings converge slowly. In our test on 142 metals of up to 16 atoms, by the force theorem, a k-mesh 1.5 times as fine, with the couplings faded out by 36 Å, changed the mean-field temperature by a median 1%. It changed those stiffnesses and magnon speeds that we would give as values by a median 3%, and one in ten by over 14%, and it reversed the order's stability against small turns in 9 of the metals."]}, "run_times": {"this_property": ["r²SCAN single point (8 atoms, 108 k-points, spin-polarised, light settings): 8 s on 4 vCPUs (AMD EPYC).", "r²SCAN single point with exchange couplings (8 atoms, 686 k-points, spin-polarised): 5.2 min on 4 vCPUs (Intel Xeon).", "UppASD, classical Heisenberg Monte Carlo temperature scan with the model's ground state and spin waves (1 spin and 218 couplings per cell, supercells of some thousands of spins): 4.8 min on 2 vCPUs (AMD EPYC).", "Together these used 31 vCPU-minutes."]}}